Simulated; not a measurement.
{"formula": "In3AsTeSe2", "space_group": "Cm", "property": "band gap under pressure", "method": {"name": "r²SCAN+rVV10, from cells of slightly less and more volume with the shape and atoms relaxed, at 0 K", "program": "dft", "known_error": "In our tests of r²SCAN on nine mostly stiff crystals without moments, the gap's dE/d ln V was on average 1.0 eV from the measured one and its dE/dP 7 meV per GPa, though a soft crystal's error per GPa can be many times that."}, "notes": ["The slopes leave out spin–orbit coupling, which can change them.", "The remaining notes are on the crystal's structure and ground state.", "Without spin–orbit coupling, a narrow gap in r²SCAN+rVV10 of a compound of Sb, Te, Hg or Tl can be too wide as well as too narrow."], "caution": "Some of these results are doubtful; see the notes after them.", "values": {"gap_slope_with_pressure_meV_per_GPa": 76.3, "gap_slope_with_log_volume_eV": -2.4, "least_direct_gap_slope_with_log_volume_eV": null, "hydrostatic_bulk_modulus_GPa": 31.4}, "structure": {"cell": {"a": 13.888, "b": 4.24, "c": 7.481, "beta": 99.71}, "sites": [["In", "2a", 0, 0, 0], ["In", "2a", 0.2327, 0, 0.7731], ["In", "2a", 0.4925, 0, 0.5147], ["As", "2a", 0.4253, 0, 0.8196], ["Te", "2a", 0.9032, 0, 0.3054], ["Se", "2a", 0.1843, 0, 0.0843], ["Se", "2a", 0.683, 0, 0.5559]], "relaxed_in": "r²SCAN+rVV10", "starting_structure": "a calculated one, made by putting other elements into a structure from the Materials Project or the Crystallography Open Database and relaxing it with the learned potential PET-OMat"}, "ground_state": {"method": "r²SCAN+rVV10", "program": "dft", "energy_above_hull_meV_per_atom": 22, "band_gap_eV": 0.71, "band_gap_with_spin_orbit_eV": 0.68, "magnetic_order": "none"}, "notes_on_the_results": {"notes": ["With 2% less and more volume (steps of 0.02 in ln V), and the shape and atoms relaxed, the pressure changes by +0.66 and −0.60 GPa, which is a bulk modulus of 31.4 GPa. Each 1% of volume changes a by 0.29%, b by 0.27% and c by 0.42%, and the angles too.", "The r²SCAN+rVV10 gap changes by +44 meV when squeezed and by −52 meV when stretched, so dE/d ln V is −2.40 eV and dE/dP is 76.3 meV per GPa.", "The least direct gap changes by +33 meV when squeezed and by −42 meV when stretched. Those make no single slope. The squeezed side alone gives a dE/d ln V of −1.65 eV and the stretched side −2.08, and neither counts as a result."]}, "run_times": {"this_property": ["r²SCAN+rVV10 relaxation in a fixed cell, 7 runs (7 atoms, 200 k-points): from 21 s (4 steps) to 30 s (5 steps) on 16 vCPUs (AMD EPYC), summing to 2.9 min.", "r²SCAN+rVV10 single point with band energies, 3 runs (7 atoms): from 22 s (108 k-points, bands at 49 k-points) to 25 s (120 k-points, bands at 49 k-points) on 4 vCPUs (AMD EPYC), summing to 71 s.", "Together these used 52 vCPU-minutes."]}}